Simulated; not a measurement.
{"formula": "K3CeBr6", "space_group": "P2_1/c", "property": "magnetic ground state among collinear orders", "method": {"name": "r²SCAN+U (U = 1 eV on Ce)", "program": "dft", "known_error": "On oxides and halides of Ce and uranium we have tested it on only two measured magnets, which are too few to give its error."}, "notes": ["The moments are spins alone, and a site's is that within a sphere whose radius is about 0.4 of its atom's shortest bond.", "This is the lowest state found from seven collinear starts.", "The electrons with a U may settle in several states, and this is the lowest that a search found in this cell. The moment on Ce is the spin alone, without the orbital moment, which opposes the spin and is usually larger.", "In our tests on UO₂, CeO₂ and CeF₃, the gap in r²SCAN+U was about 1 to 3 eV too narrow (against the measured gaps in Chen and Kaltsoyannis, J. Phys. Chem. C 126, 11426, 2022; Lukens et al., Chemical Science, 2023; and Itoh et al., Journal of Luminescence, 2009)."], "caution": "Some of these results are doubtful; see the notes after them.", "values": {"magnetic_order": "ferromagnetic", "kind_of_order_is_decided_in_this_method": false, "net_moment_μB_per_formula_unit": 1.0, "magnetisation_T": 0.031, "site_moments_μB": {"Ce": 1.01}}, "structure": {"cell": {"a": 7.799, "b": 8.484, "c": 13.529, "beta": 123.06}, "sites": [["K", "2a", 0, 0, 0], ["K", "4e", 0.2071, 0.0862, 0.7419], ["Ce", "2d", 0.5, 0, 0.5], ["Br", "4e", 0.1354, 0.177, 0.4395], ["Br", "4e", 0.2546, 0.7108, 0.4204], ["Br", "4e", 0.405, 0.0612, 0.2626]], "relaxed_in": "r²SCAN+U (U = 1 eV on Ce)", "starting_structure": "a calculated one from the Alexandria database"}, "ground_state": {"method": "r²SCAN+U", "program": "dft", "energy_above_hull_meV_per_atom": 20}, "notes_on_the_results": {"notes": ["The magnetic order is undecided, since the lowest states are too close to rank with confidence. One of them has opposed spins and no net moment, and the values are for another. The spins lie 7.8 Å or more apart and hardly couple, so they would be paramagnetic at all but the lowest temperatures."]}}